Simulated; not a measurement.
{"formula": "AcNp2F11", "space_group": "Ibam", "property": "orbital make-up of the electronic states", "method": {"name": "r²SCAN+U (U = 1 eV on Np), with Löwdin's projections of the states", "program": "dft", "known_error": "We haven't tested it with a U on an f shell, and without a U another choice of orbitals often changes a share by 10 to 60% of itself, and typically moves a centre by 0.1 eV, or by 0.3 for an early metal's d and 0.7 for a metal's p."}, "notes": ["The DFT code projects the states on free atoms' orbitals, made orthogonal by Löwdin's method, and our own script averages over energy, so counts and shares are approximate.", "A shell's centre is the mean energy of the middle 80% of its filled states, over all its element's atoms, and its marks are the means around their 10% and 90% points. Its count includes its share of the bonds, so a formally empty shell has one too.", "What a shell has below the lowest energy that is counted, as in the 2s bands of N, O and F, is left out, so its count can be short.", "Energies are from the valence-band top, and states are counted down to −12 eV. A shell may have gaps between its marks, so its centre is a mean and needn't be a level. Weight in a distant band can pull a mark far out, and the centre too.", "The U lowers the filled states of the shell that it acts on and raises the empty ones, so these figures depend on its size.", "In reality the 5f states of Np are much changed by spin–orbit coupling and by correlation, which are left out, so their figures are only a rough guide.", "The shares of the highest filled and the lowest empty state are means over any states that are degenerate with them. Those within 0.3 eV can differ, since a flatter band nearby can outweigh that state.", "The rest of the states lies in shells that aren't named, such as most elements' outer s, or in no orbital, as between the atoms. Most metals' empty p shells aren't projected on, so their neighbours' counts and shares take in part of that weight.", "The d shells of Ac and Np are wide enough to take in part of the neighbours' states, so their weight in the filled states can be too high.", "The f shell of Ac is empty in the free atom, so its count is mixed in from other states, and its weight in the filled states depends much on the projection.", "The remaining notes are on the crystal's structure and ground state.", "The ground state's moments on neptunium are the spins alone, without the orbital moments that spin–orbit coupling brings. The real moments on neptunium, and their order, may be quite different, or they may vanish.", "With spin–orbit coupling a gap in r²SCAN+U is usually too narrow, so it needn't be nearer the real one than the gap without.", "r²SCAN+U can choose the wrong magnetic order, or give one to a crystal that really has none."], "caution": "The crystal's structure or ground state is in some doubt; see the notes after the results.", "values": {"filled_shells": {"Ac 6d": {"electrons_per_atom": 0.8, "centre_eV": -4.04, "lower_mark_eV": -4.9, "upper_mark_eV": -3.0}, "Ac 5f": {"electrons_per_atom": 0.3, "centre_eV": -3.44, "lower_mark_eV": -4.5, "upper_mark_eV": -2.7}, "Np 6d": {"electrons_per_atom": 1.1, "centre_eV": -4.29, "lower_mark_eV": -5.1, "upper_mark_eV": -3.3}, "Np 5f": {"electrons_per_atom": 3.6, "centre_eV": -0.74, "lower_mark_eV": -3.7, "upper_mark_eV": 0.0}, "F 2p": {"electrons_per_atom": 5.4, "centre_eV": -3.37, "lower_mark_eV": -4.6, "upper_mark_eV": -2.5}}, "shares_within_0.3_eV_of_the_valence_band_top_percent": {"Np 5f": 87, "F 2p": 12, "the rest": 1}, "shares_within_0.3_eV_of_the_conduction_band_bottom_percent": {"Np 5f": 91, "F 2p": 7, "Np 6d": 1, "the rest": 2}, "shares_of_the_highest_filled_state_percent": {"Np 5f": 85, "F 2p": 14, "the rest": 1}, "shares_of_the_lowest_empty_state_percent": {"Np 5f": 93, "F 2p": 5, "Np 6d": 1, "the rest": 1}}, "structure": {"cell": {"a": 8.465, "b": 10.636, "c": 11.789}, "sites": [["Ac", "4a", 0, 0, 0.25], ["Np", "8j", 0.1454, 0.3202, 0], ["F", "4d", 0.5, 0, 0], ["F", "8j", 0.13, 0.7187, 0], ["F", "16k", 0.0922, 0.1866, 0.137], ["F", "16k", 0.2285, 0.0707, 0.3709]], "relaxed_in": "r²SCAN+U (U = 1 eV on Np)", "starting_structure": "a calculated one from the Alexandria database"}, "ground_state": {"method": "r²SCAN+U", "program": "dft", "energy_above_hull_meV_per_atom": 41, "magnetic_order": "antiferromagnetic", "kind_of_order_is_decided_in_this_method": false}, "notes_on_the_results": {"notes": ["The remaining notes are on the crystal's structure and ground state.", "The magnetic order is undecided, since the lowest states are too close to rank with confidence.", "The gap depends on the order: in r²SCAN+U and on the same k-points, another state, with a net moment of 3.0 μB per formula unit, has a gap that is 0.13 eV narrower.", "The electrons with a U may settle in several states, and this is the lowest that a search found in this cell."]}, "run_times": {"this_property": ["r²SCAN+U single point with density of states (28 atoms, 4×4×4 k-mesh, 8×8×8 k-mesh for the density of states, spin-polarised): 8.1 min on 16 vCPUs (Intel Xeon)."]}}